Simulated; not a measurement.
{"formula": "AgGaTe2", "space_group": "I-42d", "property": "relaxed structure and ground state", "method": {"name": "PBE", "program": "dft", "in_general": "The crystal is relaxed with density functional theory in a plane-wave PAW code, using PBE, a GGA functional, with spin. DFT starts from a learned potential's guess (PET-MAD or PET-OMat) where that lies near the starting structure, and from the starting structure too where the guess goes far. A few collinear magnetic orders are tried wherever a moment survives, and the relaxation keeps the starting symmetry unless such an order lowers it. All this is at 0 K, for perfectly ordered crystals, without zero-point energy, spin–orbit coupling, a Hubbard U or long-range dispersion forces.", "caveats": ["Spin–orbit coupling, which is left out, may narrow or close this gap. In our tests on 257 tellurides, pooled over methods from PBE and r²SCAN to hybrids and G₀W₀, it took 0.2 eV off the gap in the median, and up to 0.6."]}, "values": {"volume_Å3_per_atom": 31.63, "density_g_per_cm3": 5.68, "formation_energy_eV_per_atom": -0.286, "band_gap_eV": 0.18, "least_direct_gap_eV": 0.18, "magnetic_order": "none"}, "structure": {"cell": {"a": 6.409, "c": 12.321}, "sites": [["Ag", "4a", 0, 0, 0], ["Ga", "4b", 0, 0, 0.5], ["Te", "8d", 0.2664, 0.25, 0.125]], "relaxed_in": "PBE", "starting_structure": "a measured one from the Crystallography Open Database", "before_relaxation": {"space_group": "I-42d", "cell": {"a": 6.288, "c": 11.94}, "sites": [["Ag", "4a", 0, 0, 0], ["Ga", "4b", 0, 0, 0.5], ["Te", "8d", 0.26, 0.25, 0.125]]}}, "measured": ["Measured at an unlisted temperature: a = 6.288 Å and c = 11.940 Å (Hahn et al., Zeitschrift für anorganische und allgemeine Chemie, 1953; COD 1509354). The relaxed volume is 7.2% larger. In the measured cell, the relaxed fractional coordinates put every atom within 0.04 Å of its measured place."], "notes_on_the_results": {"notes": ["Relaxed AgGaTe₂: space group I-42d, 8 atoms in the primitive cell, 31.63 Å³ per atom, 5.68 g/cm³", "Neighbours: Ag has 4 Te at 2.80 Å [AgTe₄ tetrahedron]. Ga has 4 Te at 2.68 Å [GaTe₄ tetrahedron]. Te has 2 Ga at 2.68 Å and 2 Ag at 2.80 Å.", "Formation energy: −0.286 eV per atom, from fcc Ag (space group Fm-3m), α-Ga (space group Cmce) and trigonal Te (space group P3_121).", "Magnetism: no moments survive from a start with parallel spins.", "Band gap (PBE): 0.18 eV, direct, at Γ. Spin–orbit coupling, which is left out, may narrow or close this gap. In our tests on 257 tellurides, pooled over methods from PBE and r²SCAN to hybrids and G₀W₀, it took 0.2 eV off the gap in the median, and up to 0.6."]}, "run_times": {"this_calculation": ["PBE single point, 5 runs (8 atoms): from 5 s (147 k-points) to 20 s (36 k-points, spin-polarised) on 4 vCPUs (AMD EPYC), summing to 55 s.", "PBE relaxation (8 atoms, 75 k-points, 5 steps): 44 s on 4 vCPUs (AMD EPYC).", "PBE single point with band energies, 3 runs (8 atoms, 5×5×5 k-mesh): from 16 s (bands at 3 k-points) to 47 s (bands at 61 k-points) on 4 vCPUs (AMD EPYC), summing to 79 s.", "Together these used 12 vCPU-minutes."]}}